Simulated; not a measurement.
{"formula": "Na2PaNpO6", "space_group": "P2_1/c", "property": "effective masses", "method": {"name": "r²SCAN without spin–orbit coupling or phonons, as the bare bands' conductivity masses, averaged over each edge's carriers at 300 K", "program": "The DFT code and BoltzTraP2 26.3.1"}, "notes": ["A carrier's mass is the harmonic mean over directions.", "The distance to the next band is the least at one k-point, among the states within 0.1 eV of the edge.", "A density-of-states mass is that of one band with both spins which would hold as many carriers.", "The moments are held in their order, which a real crystal may have lost at 300 K. Another order, even of nearly the same energy, can halve or double a heavy mass.", "Values are capped at 50 mₑ. A heavier mass is only rough, and the interpolation's noise can make it far too light.", "In reality an actinide's 5f bands are much changed by spin–orbit coupling and by correlation, which are left out, so the figures for any edge that is made of them are only a rough guide.", "Coordinates of k are in the reciprocal axes of the conventional cell.", "The remaining notes are on the crystal's structure and ground state.", "Few compounds of Pa have been made, so a missing competing phase is likelier than usual.", "A partly filled 5f shell has several states in r²SCAN, and a calculation can end in one that is up to 0.1 eV per atom above the lowest, with another gap and another ranking of the magnetic orders.", "The ground state's moments on neptunium are the spins alone, without the orbital moments that spin–orbit coupling brings. The real moments on neptunium, and their order, may be quite different, or they may vanish.", "r²SCAN puts the filled 5f levels of neptunium too high and the empty ones too low, so the real gap may be much wider than r²SCAN's, as it was by 1.5 to 2 eV in our tests of three dioxides.", "With spin–orbit coupling a gap in r²SCAN is usually too narrow, so it needn't be nearer the real one than the gap without.", "r²SCAN can choose the wrong magnetic order, or give one to a crystal that really has none."], "caution": "Some of these results are doubtful; see the notes after them.", "values": {"electron_mass_mₑ": "over 50", "electron_masses_by_direction_mₑ": {"at 14° from a": 47, "along b": "over 50", "at 14° from the normal to the ab plane": "over 50"}, "electron_density_of_states_mass_mₑ": 25, "effective_density_of_conduction_states_at_300_K_per_cm3": 3.2e+21, "conduction_bottom_at": "Γ", "distance_to_the_next_conduction_band_of_its_spin_eV": 0.0, "distance_to_the_conduction_bottom_of_the_other_spin_eV": 0.42, "hole_mass_mₑ": 7.5, "hole_masses_by_direction_mₑ": {"along b": 4.8, "at 25° from the normal to the bc plane": 6.0, "at 5° from [10−1]": 40}, "hole_density_of_states_mass_mₑ": 4.9, "effective_density_of_valence_states_at_300_K_per_cm3": 2.8e+20, "valence_top_at": "zone-boundary point k = (0.5, 0, 0)", "distance_to_the_next_valence_band_of_its_spin_eV": 0.0, "distance_to_the_valence_top_of_the_other_spin_eV": 1.66}, "structure": {"cell": {"a": 5.785, "b": 5.896, "c": 10.066, "beta": 124.13}, "sites": [["Na", "4e", 0.2581, 0.0366, 0.7521], ["Pa", "2a", 0, 0, 0], ["Np", "2d", 0.5, 0, 0.5], ["O", "4e", 0.1406, 0.04, 0.2423], ["O", "4e", 0.2569, 0.6928, 0.0558], ["O", "4e", 0.3644, 0.2065, 0.0523]], "relaxed_in": "r²SCAN", "starting_structure": "a calculated one from the Alexandria database"}, "ground_state": {"method": "r²SCAN", "program": "dft", "energy_above_hull_meV_per_atom": 49, "magnetic_order": "ferromagnetic", "kind_of_order_is_decided_in_this_method": false}, "notes_on_the_results": {"notes": ["Electrons, whose edge lies at Γ: 46.8 mₑ at 14° from a, 79 along b and 94 at 14° from the normal to the ab plane, with a harmonic mean of 67. Their density-of-states mass, that of one band with both spins which would hold as many carriers as all their valleys do, is 25.2 mₑ. At the edge's own wavevector, the next band of its spin lies 0.01 eV higher. Among the states within 0.1 eV of the edge, that vertical distance falls to zero. The other spin's edge lies about 0.42 eV higher.", "HSE06 puts the conduction bottom at zone-boundary point k = (0.5, 0, 0), so the electrons' masses may differ from these.", "The gap of these bands, 1.11 eV, is well under HSE06's, 3.11, so their edges may be other states than the real ones, or have other shapes.", "The remaining notes are on the crystal's structure and ground state.", "The magnetic order is undecided, since the lowest states are too close to rank with confidence.", "The gap depends on the order: in r²SCAN and on the same k-points, another state, with opposed spins and no net moment, has a gap that is 0.08 eV wider."], "on_the_method": {"known_error": "We have no test on magnets or on bands as narrow as its electrons' and holes', whose masses depend strongly on the functional, and whose real carriers often hop as small polarons."}}, "run_times": {"this_property": ["r²SCAN single point with band energies, 5 runs (20 atoms, 160 k-points, spin-polarised): from 48 s (bands at 19 k-points) to 3.3 min (bands at 320 k-points) on 16 vCPUs, summing to 12 min.", "BoltzTraP2, band interpolation and Boltzmann transport (20 atoms, 11 bands, 305 irreducible k-points): 8 s on 4 vCPUs (AMD EPYC).", "Together these used 3.3 vCPU-hours."]}}